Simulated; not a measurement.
{"formula": "InGaSe2", "space_group": "I4/mcm", "property": "electric field gradients and quadrupole couplings", "method": {"name": "r²SCAN+rVV10", "program": "dft", "known_error": "In our tests on 74 crystals, 83 quadrupole couplings of various elements lay typically 10% from the measured ones, and within 25% four times in five, though small ones can be far off."}, "notes": ["The gradients are for atoms at rest. Vzz is the tensor's principal value of largest size. A coupling is the size of eQVzz/h, for the isotope's tabulated quadrupole moment Q (Stone, IAEA, INDC(NDS)-0833, 2021).", "Spin–orbit coupling is left out, which can move the gradients at and beside In. In our tests it moved some heavy elements' by next to nothing, and Bi's in Bi₂Se₃ by over half."], "caution": "Some of these results are doubtful; see the notes after them.", "structure": {"cell": {"a": 8.15, "c": 6.045}, "sites": [["In", "4c", 0, 0, 0], ["Ga", "4b", 0, 0.5, 0.25], ["Se", "8h", 0.163, 0.663, 0]], "relaxed_in": "r²SCAN+rVV10", "starting_structure": "a calculated one from the Materials Project"}, "values": {"sites": {"In": {"Vzz_1e21_V_per_m2": -22.4, "asymmetry": 0.0, "isotope": "115In", "quadrupole_coupling_size_MHz": 417, "highest_NQR_line_MHz": 69.6}, "Ga": {"Vzz_1e21_V_per_m2": -0.26, "asymmetry": 0.0, "Vzz_axis": "along c", "isotope": "69Ga", "quadrupole_coupling_size_MHz": 1.07, "highest_NQR_line_MHz": 0.536}, "Se": {"Vzz_1e21_V_per_m2": -12.0, "asymmetry": 0.04}}}, "ground_state": {"method": "r²SCAN+rVV10", "program": "dft", "energy_above_hull_meV_per_atom": 38, "magnetic_order": "none"}, "notes_on_the_results": {"notes": ["By Löwdin's projections, Ga's p orbital along the axis of Vzz holds 0.55 electrons, and the two across it 0.59 each on average. These counts move charge from anions to cations, so they compare only between sites with like neighbours, and to about 0.03 electron. In our tests an imbalance of under 0.2 electron followed the gradient poorly.", "At In and Se, a coarser mesh of k-points may change the gradient by up to a quarter, or by 0.04 × 10²¹ V/m² where it is small.", "The remaining notes are on the crystal's structure and ground state.", "The crystal's relaxation began in space group I4cm with 8 atoms in the primitive cell, and ended within 0.03 Å of the higher symmetry of space group I4/mcm.", "Learned potentials relaxed some other structures of this formula and put them higher, and DFT didn't calculate them, so one may still be lower."]}, "run_times": {"this_property": ["r²SCAN+rVV10 single point with electric field gradients, 2 runs (8 atoms): 12 s (11×11×11 k-mesh) and 16 s (2,048 k-points) on 16 vCPUs (AMD EPYC).", "r²SCAN+rVV10 single point (8 atoms, 8×8×8 k-mesh): 31 s on 4 vCPUs (AMD EPYC).", "Together these used 9.5 vCPU-minutes."]}}